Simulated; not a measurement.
{"formula": "RbLiNbBr6", "space_group": "P-31c", "property": "relaxed structure and formation energy", "method": {"name": "r²SCAN+rVV10", "program": "dft"}, "notes": ["A learned potential took the relaxation's first steps, and DFT finished it. No distortion of lower symmetry was looked for, except any that an order of spins or orbitals brings, so the crystal may be unstable against one.", "The hull is built from a list of measured and predicted phases of these elements, in the same method. Most of those were relaxed by a learned potential and then loosely by DFT, which in a few left the potential's cell as it was.", "In our tests the cohesive energies of 22 transition metals missed by 0.4 eV per atom on average, and a compound carries its elements' errors in proportion.", "The formation energy is relative to bcc Rb, bcc Li, bcc Nb and solid Br₂.", "Our list of phases has no other structure of this formula, so none was compared.", "Without a U, the gap in r²SCAN+rVV10 of a compound with moments on an open d shell can be several times too narrow.", "r²SCAN+rVV10 can choose the wrong magnetic order, or give one to a crystal that really has none."], "caution": "Some of these results are doubtful; see the notes after them.", "structure": {"cell": {"a": 6.875, "c": 14.708}, "sites": [["Rb", "2b", 0, 0, 0], ["Li", "2c", "1/3", "2/3", 0.25], ["Nb", "2d", "2/3", "1/3", 0.25], ["Br", "12i", 0.0115, 0.3789, 0.6483]], "relaxed_in": "r²SCAN+rVV10", "before_relaxation": {"source": "a calculated one from the Alexandria database", "space_group": "P-31c", "cell": {"a": 7.015, "c": 15.313}, "sites": [["Rb", "2b", 0, 0, 0], ["Li", "2c", "1/3", "2/3", 0.25], ["Nb", "2d", "2/3", "1/3", 0.25], ["Br", "12i", 0.0164, 0.381, 0.6516]]}}, "values": {"formation_energy_eV_per_atom": -1.382, "energy_above_hull_meV_per_atom": 63, "cohesive_energy_eV_per_atom": 3.39, "band_gap_eV": 0.48, "gap_is_direct": true, "least_direct_gap_eV": 0.48, "density_g_per_cm3": 3.67, "volume_Å3_per_atom": 33.44, "magnetic_order": "ferromagnetic", "kind_of_order_is_decided_in_this_method": false, "net_moment_μB_per_formula_unit": 1.0, "dimensions_of_bonding": 3, "is_polar": false, "nearest_neighbours_Å": {"Nb–Br": 2.58, "Li–Br": 2.69, "Rb–Br": 3.37}, "neighbours": {"Rb": "6 Br at 3.37 Å [RbBr₆ octahedron, angles 83 to 97°]", "Li": "6 Br at 2.69 Å [LiBr₆ octahedron, angles 80 to 97°]", "Nb": "6 Br at 2.58 Å [NbBr₆ octahedron, angles 84 to 97°]", "Br": "1 Nb at 2.58 Å, 1 Li at 2.69 Å and 1 Rb at 3.37 Å"}, "shortest_distances_of_other_pairs_Å": {"Li–Nb": 3.97}, "lowest_mixture_of_other_formulas": [{"formula": "Rb2NbBr6", "space_group": "I4/mmm", "share_of_atoms": 0.5, "formation_energy_eV_per_atom": -1.533, "structure_is_by_analogy": true}, {"formula": "NbBr4", "space_group": "C2/m", "share_of_atoms": 0.278, "formation_energy_eV_per_atom": -1.057, "structure_is_from": "the Materials Project"}, {"formula": "LiBr", "space_group": "Fm-3m", "share_of_atoms": 0.222, "formation_energy_eV_per_atom": -1.736, "structure_is_from": "the Materials Project"}], "energy_above_that_mixture_meV_per_atom": 63}, "notes_on_the_results": {"notes": ["Through its 6 Br, Li shares edges with 3 Nb. Through its 6 Br, Nb shares edges with 3 Li. That count leaves out Rb.", "The magnetic order is undecided, since the lowest states are too close to rank with confidence.", "The band gap is direct, at a point near k = (0.33, 0.29, 0.25). Both edges of the gap belong to the majority spin. The conduction bands are as low at M, to within 0.01 eV. Here k is in the reciprocal axes of the conventional cell."], "on_the_method": {"known_error": "On compounds with a large volume per atom in our tests, it missed measured formation enthalpies by 0.06 eV per atom and volumes by 1.7% on average. Its competing phases and elements may have used any of our builds. Put on one zero, their energies agreed within 0.13 meV per atom in nine of ten, but about one magnetic run in fifty ended in another state."}}, "run_times": {"relaxation_and_ground_state": ["The learned potential PET-MAD, first guess at the structure, which DFT may not use (18 atoms): 14 s on 4 vCPUs (AMD EPYC).", "r²SCAN+rVV10 single point, 10 runs (spin-polarised): from 4 s (18 atoms, 32 k-points, light settings) to 60 s (36 atoms, 48 k-points) on 16 vCPUs, summing to 4.3 min.", "r²SCAN+rVV10 single point (18 atoms, 32 k-points, light settings): 17 s on 4 vCPUs (Intel Xeon).", "r²SCAN+rVV10 relaxation (18 atoms, 48 k-points, spin-polarised, 9 steps): 74 s on 16 vCPUs (AMD EPYC).", "r²SCAN+rVV10 relaxation (18 atoms, 48 k-points, spin-polarised, 2 steps): 22 s on 16 vCPUs (Intel Xeon).", "r²SCAN+rVV10 single point with band energies, 2 runs (18 atoms, 96 k-points, spin-polarised): 12 s (bands at 37 k-points) and 31 s (bands at 22 k-points) on 16 vCPUs.", "Together these used 1.8 vCPU-hours."]}}